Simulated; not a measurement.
{"formula": "Y2ZrO5", "space_group": "Pnma", "property": "band gap under pressure", "method": {"name": "r²SCAN, from cells of slightly less and more volume with the shape and atoms relaxed, at 0 K", "program": "dft", "known_error": "In our tests of r²SCAN on nine mostly stiff crystals without moments, the gap's dE/d ln V was on average 1.0 eV from the measured one and its dE/dP 7 meV per GPa, though a soft crystal's error per GPa can be many times that."}, "notes": ["The remaining notes are on the crystal's structure and ground state.", "The gap in r²SCAN is typically 20 to 30% too narrow, by our tests."], "caution": "Some of these results are doubtful; see the notes after them.", "structure": {"cell": {"a": 9.63, "b": 6.559, "c": 5.972}, "sites": [["Y", "8d", 0.1747, 0.0015, 0.0176], ["Zr", "4c", 0.0055, 0.25, 0.5611], ["O", "4c", 0.004, 0.25, 0.9421], ["O", "4c", 0.1843, 0.25, 0.3331], ["O", "4c", 0.2926, 0.25, 0.8117], ["O", "8d", 0.0949, 0.5283, 0.6538]], "relaxed_in": "r²SCAN", "starting_structure": "a calculated one from the Alexandria database"}, "values": {"gap_slope_with_pressure_meV_per_GPa": 5.0, "gap_slope_with_log_volume_eV": -0.93, "least_direct_gap_slope_with_log_volume_eV": -0.93, "hydrostatic_bulk_modulus_GPa": 185}, "ground_state": {"method": "r²SCAN", "program": "dft", "energy_above_hull_meV_per_atom": 30, "band_gap_eV": 3.7, "magnetic_order": "none"}, "notes_on_the_results": {"notes": ["With 2% less and more volume (steps of 0.02 in ln V), and the shape and atoms relaxed, the pressure changes by +3.87 and −3.54 GPa, which is a bulk modulus of 185 GPa. Each 1% of volume changes a by 0.36%, b by 0.24% and c by 0.40%.", "The r²SCAN gap changes by +20 meV when squeezed and by −17 meV when stretched, so dE/d ln V is −0.93 eV and dE/dP is 5.0 meV per GPa.", "The gap stays direct, so the least direct gap has nearly the same slope.", "A slope of under 1 eV in the volume is within the method's error, so even its sign is unsure."]}, "run_times": {"this_property": ["r²SCAN relaxation in a fixed cell, 6 runs (32 atoms, 96 k-points): from 20 s (2 steps) to 35 s (5 steps) on 16 vCPUs (AMD EPYC), summing to 2.5 min.", "r²SCAN single point with band energies, 3 runs (32 atoms, 24 k-points, bands at 74 k-points): 16 to 18 s each on 16 vCPUs (AMD EPYC), summing to 51 s.", "Together these used 54 vCPU-minutes."]}}